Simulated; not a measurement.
{"formula": "Tl2CuSbS4", "space_group": "I-4", "property": "spin–orbit splittings at the band edges", "method": {"name": "r²SCAN with spin–orbit coupling", "program": "dft", "known_error": "In our tests on 11 semiconductors with no atom heavier than tellurium, r²SCAN's split-off energies were typically 5% under the measured ones (in Carrier and Wei, arXiv:cond-mat/0403409), while its gaps are usually too narrow, and its spin splittings have had only one test against measurement (Sakano et al., arXiv:1205.3005)."}, "notes": ["The bands, and so the gap, were made self-consistent with spin–orbit coupling, with no atom moved.", "Coordinates of k are in the reciprocal axes of the conventional cell.", "The remaining notes are on the crystal's structure and ground state.", "r²SCAN+rVV10 puts Cu's and Ag's filled d levels too high, so such a compound's gap is typically 0.6 to 1.1 eV too narrow, and can close."], "caution": "Some of these results are doubtful; see the notes after them.", "values": {"r²SCAN_gap_without_the_coupling_eV": 0.91, "r²SCAN_gap_with_the_coupling_eV": 0.87, "valence_top_at": "near k = (0, 0, 0.96)", "conduction_bottom_at": "zone-boundary point k = (0.5, 0.5, 0.5)", "valence_spin_splitting_meV": 0, "valence_spin_splitting_coefficient_α_eV_Å": 0.13, "conduction_spin_splitting_meV": 49}, "structure": {"cell": {"a": 7.181, "c": 7.89}, "sites": [["Tl", "2a", 0, 0, 0], ["Tl", "2c", 0, 0.5, 0.25], ["Cu", "2b", 0, 0, 0.5], ["Sb", "2d", 0, 0.5, 0.75], ["S", "8g", 0.1518, 0.2586, 0.595]], "relaxed_in": "r²SCAN+rVV10", "starting_structure": "a calculated one from the Alexandria database"}, "ground_state": {"method": "r²SCAN+rVV10", "program": "dft", "energy_above_hull_meV_per_atom": 47, "magnetic_order": "none"}, "notes_on_the_results": {"notes": ["r²SCAN's gap with the coupling, 0.87 eV, is well under HSE06's with spin–orbit coupling, 1.52, which can make the spin splittings many times too large.", "Without the coupling, neither edge is a threefold level that lies clear of the other bands, so no split-off energy is given.", "Spins at the valence edge: the band's two branches lie within 1 meV of each other. Near the zone-boundary point k = (0, 0, 1) they part by 2αk, with a linear coefficient α of 0.13 eV Å across [0 0 1] and next to nothing along it. The spins turn the opposite way to k as k goes round the point, in Dresselhaus's pattern. Their component along any one axis makes up at most 50% of their squared length, with each direction of k weighted by its splitting squared. Rashba's pattern makes up 0% of the spins' squared length, with the same weights.", "Spins at the conduction edge: the band's two branches lie 49 meV apart, with their spins along [0 0 1]. The edge is a valley away from the k-points at which time reversal makes them meet, so it has no linear coefficient."]}, "run_times": {"this_property": ["r²SCAN single point, 2 runs (8 atoms): 7 s (4×4×4 k-mesh) and 13 s (192 k-points) on 4 vCPUs (Intel Xeon).", "r²SCAN single point with band energies, 2 runs (8 atoms, 4×4×4 k-mesh): 8 s (bands at 7 k-points) and 12 s (bands at 43 k-points) on 4 vCPUs (Intel Xeon).", "r²SCAN+SOC single point with band energies (8 atoms, 4×4×4 k-mesh, with a search for the band edges over many further k-points): 16 s on 16 vCPUs (Intel Xeon).", "Together these used 6.9 vCPU-minutes."]}}